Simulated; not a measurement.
{"series": "Responses to fields and strains: ZrO2 with 2 Al on cation sites, 2 X on cation sites and 2 anion vacancies, in a cell of 32 formula units, stress-free", "what_changes": "the element X", "about": "These values are gathered from the members' own records, and the series may have further members that aren't given here. A pair of members is compared in the methods that have both. The methods disagree on it if two put it in opposite orders, each by more than any stated margin, and it's otherwise too close to tell if one is within that margin. Signs are counted likewise. A percentage is null where the mean size is within the margin. Agreement between methods doesn't show that they're right.", "quantities": [{"quantity": "the polar phase's mean static permittivity", "methods_and_checks": ["DFT, for one domain at 0 K, from structures that the learned potential PET-MAD proposed. Each functional has its own relaxations. Against measurements, the static permittivity of stress-free cells in r²SCAN+rVV10 had errors of −31 to +145% (8 values) in HfO2 and its alloys and −11 to +27% (6 values) in ZrO2 and its alloys."], "members": [{"member": "Y", "note": "Its own record lists a doubt. Of two searches for the stress-free polar phase, before any neutral vacancy was added, the less distorted cell was kept, which lay 13% of the way to another phase or variant. The other, at 38%, was 8 meV per formula unit lower in r²SCAN+rVV10.", "r²SCAN+rVV10": 25.1, "r²SCAN": 26.0, "PBEsol": 26.3, "LDA": 24.9, "HSE06": 25.2}, {"member": "Gd", "note": "Its own record lists a doubt. Of two searches for the stress-free polar phase, before any neutral vacancy was added, the less distorted cell was kept, which lay 14% of the way to another phase or variant. The other, at 27%, was 7 meV per formula unit lower in r²SCAN+rVV10.", "r²SCAN+rVV10": 25.5, "r²SCAN": 26.5, "PBEsol": 26.6, "LDA": 25.2, "HSE06": 25.9}, {"member": "Ga", "note": "In every method the polar cell lies 31 to 33% of the way from the pure phase to the tetragonal phase, so its piezoelectric constants can be far from an undistorted one's.", "r²SCAN+rVV10": 27.7, "r²SCAN": 27.7, "PBEsol": 29.4, "LDA": 31.7, "HSE06": 26.8}, {"member": "Sc", "note": "In r²SCAN and HSE06 the polar cell lies 27 to 28% of the way from the pure phase to the tetragonal phase, so its piezoelectric constants can be far from an undistorted one's. Of two searches for the stress-free polar phase, before any neutral vacancy was added, the less distorted cell was kept, which lay 23% of the way to another phase or variant. The other, at 30%, was 5 meV per formula unit lower in r²SCAN+rVV10. The polar phase's ions don't respond linearly to fields of ±1 MV/cm in r²SCAN+rVV10, so its linear values may hold only for much smaller ones.", "r²SCAN+rVV10": 31.2, "r²SCAN": 32.1, "PBEsol": 31.0, "HSE06": 30.7}], "agreement": {"margin": 0.3, "all methods": {"on_each_member's_sign": {"agree": 4, "disagree": 0}, "on_each_pair's_order": {"agree": 5, "disagree": 0, "too_close_to_tell": 1}}, "r²SCAN against r²SCAN+rVV10": {"on_each_member's_sign": {"agree": 4, "disagree": 0}, "on_each_pair's_order": {"agree": 6, "disagree": 0}, "mean_difference": 0.7, "mean_absolute_difference_as_percent_of_the_mean_size": 2.6, "mean_absolute_difference_in_changes_between_members_as_percent_of_their_mean_size": 14.6}, "PBEsol against r²SCAN+rVV10": {"on_each_member's_sign": {"agree": 4, "disagree": 0}, "on_each_pair's_order": {"agree": 5, "disagree": 0, "too_close_to_tell": 1}, "mean_difference": 0.95, "mean_absolute_difference_as_percent_of_the_mean_size": 3.8, "mean_absolute_difference_in_changes_between_members_as_percent_of_their_mean_size": 28.3}, "HSE06 against r²SCAN+rVV10": {"on_each_member's_sign": {"agree": 4, "disagree": 0}, "on_each_pair's_order": {"agree": 6, "disagree": 0}, "mean_difference": -0.225, "mean_absolute_difference_as_percent_of_the_mean_size": 1.7, "mean_absolute_difference_in_changes_between_members_as_percent_of_their_mean_size": 22.0}, "LDA against r²SCAN+rVV10": {"on_each_member's_sign": {"agree": 3, "disagree": 0}, "on_each_pair's_order": {"agree": 2, "disagree": 0, "too_close_to_tell": 1}, "mean_difference": 1.17, "mean_absolute_difference_as_percent_of_the_mean_size": 5.7, "mean_absolute_difference_in_changes_between_members_as_percent_of_their_mean_size": 165.4}}}, {"quantity": "the polar phase's e33, in C/m²", "methods_and_checks": ["DFT, for one domain at 0 K, from structures that the learned potential PET-MAD proposed. Each functional has its own relaxations. Signs are for an axis along the polarisation, as counted from the fluorite structure. This quantity wasn't checked against measurements in HfO2 or ZrO2."], "members": [{"member": "Y", "note": "Its own record lists a doubt. Of two searches for the stress-free polar phase, before any neutral vacancy was added, the less distorted cell was kept, which lay 13% of the way to another phase or variant. The other, at 38%, was 8 meV per formula unit lower in r²SCAN+rVV10.", "r²SCAN": -1.79, "PBEsol": -1.89, "LDA": -2.19, "HSE06": -1.72}, {"member": "Gd", "note": "Its own record lists a doubt. Of two searches for the stress-free polar phase, before any neutral vacancy was added, the less distorted cell was kept, which lay 14% of the way to another phase or variant. The other, at 27%, was 7 meV per formula unit lower in r²SCAN+rVV10.", "r²SCAN": -1.9, "LDA": -2.28, "HSE06": -1.87}, {"member": "Ga", "note": "In every method the polar cell lies 31 to 33% of the way from the pure phase to the tetragonal phase, so its piezoelectric constants can be far from an undistorted one's.", "r²SCAN": -1.12, "PBEsol": -1.26, "LDA": -1.62, "HSE06": -1.15}, {"member": "Sc", "note": "In r²SCAN and HSE06 the polar cell lies 27 to 28% of the way from the pure phase to the tetragonal phase, so its piezoelectric constants can be far from an undistorted one's. Of two searches for the stress-free polar phase, before any neutral vacancy was added, the less distorted cell was kept, which lay 23% of the way to another phase or variant. The other, at 30%, was 5 meV per formula unit lower in r²SCAN+rVV10. The polar phase's ions don't respond linearly to fields of ±1 MV/cm in r²SCAN+rVV10, so its linear values may hold only for much smaller ones.", "r²SCAN": -1.98, "PBEsol": -1.83, "HSE06": -1.83}]}, {"quantity": "the polar phase's d33 with its plane clamped, in pm/V", "methods_and_checks": ["DFT, for one domain at 0 K, from structures that the learned potential PET-MAD proposed. Each functional has its own relaxations. Signs are for an axis along the polarisation, as counted from the fluorite structure. This quantity wasn't checked against measurements in HfO2 or ZrO2."], "members": [{"member": "Y", "note": "Its own record lists a doubt. Of two searches for the stress-free polar phase, before any neutral vacancy was added, the less distorted cell was kept, which lay 13% of the way to another phase or variant. The other, at 38%, was 8 meV per formula unit lower in r²SCAN+rVV10.", "r²SCAN": -5.29, "PBEsol": -5.87, "LDA": -6.72, "HSE06": -4.91}, {"member": "Gd", "note": "Its own record lists a doubt. Of two searches for the stress-free polar phase, before any neutral vacancy was added, the less distorted cell was kept, which lay 14% of the way to another phase or variant. The other, at 27%, was 7 meV per formula unit lower in r²SCAN+rVV10.", "r²SCAN": -5.71, "PBEsol": -6.2, "LDA": -7.19, "HSE06": -5.45}, {"member": "Ga", "note": "In every method the polar cell lies 31 to 33% of the way from the pure phase to the tetragonal phase, so its piezoelectric constants can be far from an undistorted one's.", "r²SCAN": -3.09, "PBEsol": -3.49, "LDA": -4.23, "HSE06": -3.22}, {"member": "Sc", "note": "In r²SCAN and HSE06 the polar cell lies 27 to 28% of the way from the pure phase to the tetragonal phase, so its piezoelectric constants can be far from an undistorted one's. Of two searches for the stress-free polar phase, before any neutral vacancy was added, the less distorted cell was kept, which lay 23% of the way to another phase or variant. The other, at 30%, was 5 meV per formula unit lower in r²SCAN+rVV10. The polar phase's ions don't respond linearly to fields of ±1 MV/cm in r²SCAN+rVV10, so its linear values may hold only for much smaller ones.", "r²SCAN": -5.66, "PBEsol": -5.11, "HSE06": -5.11}]}, {"quantity": "the tetragonal phase's mean static permittivity", "methods_and_checks": ["DFT, for one domain at 0 K, from structures that the learned potential PET-MAD proposed. Each functional has its own relaxations. Against measurements, the static permittivity of stress-free cells in r²SCAN+rVV10 had errors of −31 to +145% (8 values) in HfO2 and its alloys and −11 to +27% (6 values) in ZrO2 and its alloys."], "members": [{"member": "Y", "note": "In r²SCAN and HSE06 the tetragonal cell has distorted with the cell's own period, and only 71% of the Hf and Zr that could have eight bonds keep them. That can halve its permittivity. The other methods are in a less distorted form.", "r²SCAN+rVV10": 32.5, "r²SCAN": 33.8, "PBEsol": 36.6, "LDA": 31.9, "HSE06": 32.8}, {"member": "Gd", "r²SCAN+rVV10": 32.7, "r²SCAN": 34.3, "PBEsol": 35.2, "LDA": 32.6, "HSE06": 33.5}, {"member": "Ga", "note": "In every method the tetragonal cell has distorted with the cell's own period, and only 62 to 67% of the Hf and Zr that could have eight bonds keep them. That can halve its permittivity.", "r²SCAN+rVV10": 29.0, "r²SCAN": 29.9, "PBEsol": 30.7, "LDA": 28.6, "HSE06": 29.1}, {"member": "Sc", "note": "In every method the tetragonal cell has distorted with the cell's own period, and only 62% of the Hf and Zr that could have eight bonds keep them. That can halve its permittivity.", "r²SCAN+rVV10": 31.1, "r²SCAN": 36.1, "PBEsol": 34.0, "LDA": 29.4, "HSE06": 33.6}], "agreement": {"margin": 0.3, "all methods": {"on_each_member's_sign": {"agree": 4, "disagree": 0}, "on_each_pair's_order": {"agree": 3, "disagree": 3}}, "r²SCAN against r²SCAN+rVV10": {"on_each_member's_sign": {"agree": 4, "disagree": 0}, "on_each_pair's_order": {"agree": 3, "disagree": 2, "too_close_to_tell": 1}, "mean_difference": 2.2, "mean_absolute_difference_as_percent_of_the_mean_size": 7.0, "mean_absolute_difference_in_changes_between_members_as_percent_of_their_mean_size": 100.8}, "PBEsol against r²SCAN+rVV10": {"on_each_member's_sign": {"agree": 4, "disagree": 0}, "on_each_pair's_order": {"agree": 5, "disagree": 0, "too_close_to_tell": 1}, "mean_difference": 2.8, "mean_absolute_difference_as_percent_of_the_mean_size": 8.9, "mean_absolute_difference_in_changes_between_members_as_percent_of_their_mean_size": 60.8}, "LDA against r²SCAN+rVV10": {"on_each_member's_sign": {"agree": 4, "disagree": 0}, "on_each_pair's_order": {"agree": 5, "disagree": 0, "too_close_to_tell": 1}, "mean_difference": -0.7, "mean_absolute_difference_as_percent_of_the_mean_size": 2.2, "mean_absolute_difference_in_changes_between_members_as_percent_of_their_mean_size": 40.0}, "HSE06 against r²SCAN+rVV10": {"on_each_member's_sign": {"agree": 4, "disagree": 0}, "on_each_pair's_order": {"agree": 3, "disagree": 1, "too_close_to_tell": 2}, "mean_difference": 0.925, "mean_absolute_difference_as_percent_of_the_mean_size": 3.0, "mean_absolute_difference_in_changes_between_members_as_percent_of_their_mean_size": 61.6}}}, {"quantity": "the monoclinic phase's mean static permittivity", "methods_and_checks": ["DFT, for one domain at 0 K, from structures that the learned potential PET-MAD proposed. Each functional has its own relaxations. Against measurements, the static permittivity of stress-free cells in r²SCAN+rVV10 had errors of −31 to +145% (8 values) in HfO2 and its alloys and −11 to +27% (6 values) in ZrO2 and its alloys."], "members": [{"member": "Y", "r²SCAN+rVV10": 19.0, "r²SCAN": 19.4, "PBEsol": 19.9, "LDA": 18.8, "HSE06": 18.8}, {"member": "Gd", "r²SCAN+rVV10": 19.7, "r²SCAN": 19.8, "PBEsol": 20.5, "LDA": 19.2, "HSE06": 19.1}, {"member": "Ga", "r²SCAN+rVV10": 18.8, "r²SCAN": 19.2, "PBEsol": 19.6, "LDA": 18.5, "HSE06": 18.9}, {"member": "Sc", "r²SCAN+rVV10": 19.9, "r²SCAN": 20.7, "PBEsol": 20.7, "LDA": 19.2, "HSE06": 22.9}], "agreement": {"margin": 0.2, "all methods": {"on_each_member's_sign": {"agree": 4, "disagree": 0}, "on_each_pair's_order": {"agree": 3, "disagree": 0, "too_close_to_tell": 3}}, "r²SCAN against r²SCAN+rVV10": {"on_each_member's_sign": {"agree": 4, "disagree": 0}, "on_each_pair's_order": {"agree": 4, "disagree": 0, "too_close_to_tell": 2}, "mean_difference": 0.425, "mean_absolute_difference_as_percent_of_the_mean_size": 2.2, "mean_absolute_difference_in_changes_between_members_as_percent_of_their_mean_size": 52.5}, "PBEsol against r²SCAN+rVV10": {"on_each_member's_sign": {"agree": 4, "disagree": 0}, "on_each_pair's_order": {"agree": 4, "disagree": 0, "too_close_to_tell": 2}, "mean_difference": 0.825, "mean_absolute_difference_as_percent_of_the_mean_size": 4.3, "mean_absolute_difference_in_changes_between_members_as_percent_of_their_mean_size": 7.5}, "LDA against r²SCAN+rVV10": {"on_each_member's_sign": {"agree": 4, "disagree": 0}, "on_each_pair's_order": {"agree": 4, "disagree": 0, "too_close_to_tell": 2}, "mean_difference": -0.425, "mean_absolute_difference_as_percent_of_the_mean_size": 2.2, "mean_absolute_difference_in_changes_between_members_as_percent_of_their_mean_size": 42.5}, "HSE06 against r²SCAN+rVV10": {"on_each_member's_sign": {"agree": 4, "disagree": 0}, "on_each_pair's_order": {"agree": 3, "disagree": 0, "too_close_to_tell": 3}, "mean_difference": 0.575, "mean_absolute_difference_as_percent_of_the_mean_size": 5.0, "mean_absolute_difference_in_changes_between_members_as_percent_of_their_mean_size": 277.5}}}]}